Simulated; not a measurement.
{"formula": "VFeNiAl", "space_group": "F-43m", "property": "plasma frequency and Fermi velocity", "method": {"name": "r²SCAN", "program": "The DFT code and BoltzTraP2 26.3.1", "known_error": "In our tests on 28 metals, its plasma frequencies missed the measured ones by 13% in the median and were mostly too high, most of all in the magnets Fe and FeSn, at 1.7 and 2.6 times the measured."}, "notes": ["BoltzTraP2 interpolated the bands from 145 irreducible k-points. The sums over the Fermi surface are at 300 K, without spin–orbit coupling. The plasma frequency is Drude's, unscreened. All electrons are taken to have one mean free path λ, which isn't calculated. Correlations that make electrons heavier are left out.", "These are the figures of the magnetic order that is given, and can change much with that order.", "The remaining notes are on the crystal's structure and ground state.", "r²SCAN puts the magnetic metals Cr, Fe and Co too low in energy beside many of their compounds, so one that has been made can seem unstable, most of all where that element is among its competing phases.", "r²SCAN can give a metal moments that are too large, or that the real one lacks, and can choose the wrong order."], "caution": "Some of these results are doubtful; see the notes after them.", "values": {"plasma_frequency_eV": 1.0, "rms_fermi_velocity_1e5_m_per_s": 1.53, "resistivity_times_mean_free_path_1e-16_ohm_m2": 78.2, "spin_polarisation_of_current_percent": 100}, "structure": {"cell": {"a": 5.741}, "sites": [["V", "4a", 0, 0, 0], ["Fe", "4c", 0.25, 0.25, 0.25], ["Ni", "4d", 0.75, 0.75, 0.75], ["Al", "4b", 0.5, 0.5, 0.5]], "relaxed_in": "r²SCAN", "starting_structure": "a calculated one from the Open Quantum Materials Database"}, "ground_state": {"method": "r²SCAN", "program": "dft", "energy_above_hull_meV_per_atom": 61, "magnetic_order": "ferromagnetic"}, "notes_on_the_results": {"notes": ["The mean plasma frequency is 1.00 eV for the majority spin and 0.00 eV for the minority spin, which add in squares. In these sums the two spins have 0.19 and 0.00 states per eV and atom. With one relaxation time, the current's spin polarisation is 100%, in favour of the majority spin.", "In this method it has few carriers, whose number rests on a slight overlap of the bands, so these figures are only rough."]}, "run_times": {"this_property": ["r²SCAN single point with band energies, 3 runs (4 atoms, 16×16×16 k-mesh, spin-polarised): from 19 s (bands at 145 k-points) to 23 s (bands at 320 k-points) on 4 vCPUs (AMD EPYC), summing to 63 s.", "BoltzTraP2, band interpolation and Boltzmann transport, 2 runs (4 atoms, 9 bands): 3 s (72 irreducible k-points) and 4 s (145 irreducible k-points) on 4 vCPUs (AMD EPYC).", "Together these used 4.7 vCPU-minutes."]}}